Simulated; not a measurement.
{"formula": "Ba6PdS5", "space_group": "C2/m", "property": "band gap under pressure", "method": {"name": "r²SCAN+rVV10, from cells of slightly less and more volume with the shape and atoms relaxed, at 0 K", "program": "dft", "known_error": "In our tests of r²SCAN on nine mostly stiff crystals without moments, the gap's dE/d ln V was on average 1.0 eV from the measured one and its dE/dP 7 meV per GPa, though a soft crystal's error per GPa can be many times that."}, "notes": ["The remaining notes are on the crystal's structure and ground state.", "The gap in r²SCAN+rVV10 is typically 20 to 30% too narrow, by our tests."], "structure": {"cell": {"a": 7.839, "b": 13.577, "c": 7.838, "beta": 109.48}, "sites": [["Ba", "4i", 0.2517, 0, 0.7485], ["Ba", "8j", 0.2488, 0.3323, 0.7495], ["Pd", "2a", 0, 0, 0], ["S", "2d", 0, 0.5, 0.5], ["S", "4g", 0, 0.3335, 0], ["S", "4h", 0, 0.167, 0.5]], "relaxed_in": "r²SCAN+rVV10", "starting_structure": "a calculated one from the Alexandria database"}, "values": {"gap_slope_with_pressure_meV_per_GPa": -54.4, "gap_slope_with_log_volume_eV": 2.38, "least_direct_gap_slope_with_log_volume_eV": 2.27, "hydrostatic_bulk_modulus_GPa": 43.8}, "ground_state": {"method": "r²SCAN+rVV10", "program": "dft", "energy_above_hull_meV_per_atom": 41, "band_gap_eV": 1.83, "magnetic_order": "none"}, "notes_on_the_results": {"notes": ["With 2% less and more volume (steps of 0.02 in ln V), and the shape and atoms relaxed, the pressure changes by +0.91 and −0.84 GPa, which is a bulk modulus of 43.8 GPa. Each 1% of volume changes a by 0.33%, b by 0.34% and c by 0.33%, and the angles too.", "The r²SCAN+rVV10 gap changes by −49 meV when squeezed and by +46 meV when stretched, so dE/d ln V is 2.38 eV and dE/dP is −54.4 meV per GPa.", "The least direct gap changes by −47 meV when squeezed and by +44 meV when stretched, so its dE/d ln V is 2.27 eV and its dE/dP is −51.9 meV per GPa."]}, "run_times": {"this_property": ["r²SCAN+rVV10 relaxation in a fixed cell, 7 runs (12 atoms, 5×5×5 k-mesh): from 11 s (1 step) to 18 s (3 steps) on 16 vCPUs (AMD EPYC), summing to 1.8 min.", "r²SCAN+rVV10 single point with band energies, 3 runs (12 atoms, 3×3×3 k-mesh, bands at 51 k-points): 6 to 11 s each on 16 vCPUs (AMD EPYC), summing to 24 s.", "Together these used 35 vCPU-minutes."]}}